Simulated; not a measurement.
{"formula": "C32H30S2", "space_group": "P-1", "property": "effective masses", "method": {"name": "r²SCAN+rVV10 without spin–orbit coupling or phonons, as the bare bands' conductivity masses, averaged over each edge's carriers at 300 K", "program": "The DFT code and BoltzTraP2 26.3.1"}, "notes": ["A carrier's mass is the harmonic mean over directions.", "The distance to the next band is the least at one k-point, among the states within 0.1 eV of the edge.", "Values are capped at 50 mₑ. A heavier mass is only rough, and the interpolation's noise can make it far too light.", "Coordinates of k are in the reciprocal axes of the conventional cell.", "The remaining notes are on the crystal's structure and ground state.", "In a crystal of molecules, the gap in r²SCAN+rVV10 was typically 35 to 45% narrower than by G₀W₀ in our tests."], "values": {"electron_mass_mₑ": 4.0, "electron_masses_by_direction_mₑ": {"at 18° from [1−10]": 1.6, "at 18° from [110]": 9.2, "at 7° from the normal to the ab plane": "over 50"}, "electron_density_of_states_mass_mₑ": 5.6, "effective_density_of_conduction_states_at_300_K_per_cm3": 3.3e+20, "conduction_bottom_at": "zone-boundary point k = (0, 0.5, 0)", "distance_to_the_next_conduction_band_eV": 1.06, "hole_mass_mₑ": 6.4, "hole_masses_by_direction_mₑ": {"along [1−10]": 2.3, "at 17° from [11−1]": 36, "at 13° from [111]": "over 50"}, "hole_density_of_states_mass_mₑ": 7.2, "effective_density_of_valence_states_at_300_K_per_cm3": 4.9e+20, "valence_top_at": "zone-boundary point k = (0.5, 0, 0)", "distance_to_the_next_valence_band_eV": 0.63}, "structure": {"cell": {"a": 7.268, "b": 7.485, "c": 11.974, "alpha": 78.04, "beta": 77.63, "gamma": 79.99}, "sites": [["C", "2i", 0.0082, 0.2302, 0.326], ["C", "2i", 0.0911, 0.4815, 0.847], ["C", "2i", 0.101, 0.4671, 0.1614], ["C", "2i", 0.125, 0.885, 0.1581], ["C", "2i", 0.148, 0.3236, 0.2508], ["C", "2i", 0.1812, 0.7218, 0.6864], ["C", "2i", 0.2305, 0.576, 0.7724], ["C", "2i", 0.2508, 0.5588, 0.0779], ["C", "2i", 0.2618, 0.7333, 0.3356], ["C", "2i", 0.2796, 0.8492, 0.2277], ["C", "2i", 0.2826, 0.2398, 0.5649], ["C", "2i", 0.4023, 0.7065, 0.4022], ["C", "2i", 0.4174, 0.0912, 0.7452], ["C", "2i", 0.4219, 0.4629, 0.0394], ["C", "2i", 0.4356, 0.2056, 0.6363], ["C", "2i", 0.4436, 0.9339, 0.1875], ["H", "2i", -0.0011, 0.8257, 0.2078], ["H", "2i", 0.048, 0.1187, 0.394], ["H", "2i", 0.0837, 0.0325, 0.1299], ["H", "2i", 0.1296, 0.369, 0.9147], ["H", "2i", 0.1365, 0.6642, 0.3682], ["H", "2i", 0.1944, 0.1287, 0.5884], ["H", "2i", 0.1885, 0.3679, 0.5787], ["H", "2i", 0.2898, 0.7966, 0.6286], ["H", "2i", 0.2952, 0.2859, 0.261], ["H", "2i", 0.2937, 0.0197, 0.7779], ["H", "2i", 0.3417, 0.2547, 0.4721], ["H", "2i", 0.3779, 0.5351, 0.7818], ["H", "2i", 0.3847, 0.6164, 0.4861], ["H", "2i", 0.4394, 0.3148, 0.0693], ["H", "2i", 0.4625, 0.0217, 0.1026], ["S", "2i", 0.1972, 0.7948, 0.0221]], "relaxed_in": "r²SCAN+rVV10", "starting_structure": "a measured one from the Crystallography Open Database"}, "ground_state": {"method": "r²SCAN+rVV10", "program": "dft", "energy_above_hull_meV_per_atom": 144, "magnetic_order": "none"}, "notes_on_the_results": {"notes": ["Electrons, whose edge lies at the zone-boundary point k = (0, 0.5, 0): 1.60 mₑ at 18° from [1−10], 9.18 at 18° from [110] and 52 at 7° from the normal to the ab plane, with a harmonic mean of 3.98. Their density-of-states mass, with all bands and valleys, is 5.59 mₑ. At the edge's own wavevector, the next band lies 1.24 eV higher. Among the states within 0.1 eV of the edge, that vertical distance falls to about 1.06 eV.", "Holes, whose edge lies at the zone-boundary point k = (0.5, 0, 0): 2.33 mₑ along [1−10], 35.6 at 17° from [11−1] and 79 at 13° from [111], with a harmonic mean of 6.38. Their density-of-states mass, with all bands and valleys, is 7.20 mₑ. At the edge's own wavevector, the next band lies 0.84 eV lower. Among the states within 0.1 eV of the edge, that vertical distance falls to about 0.63 eV.", "The remaining notes are on the crystal's structure and ground state.", "Its volume ends 5% smaller than in the measured structure from which it began. The calculation leaves out thermal and zero-point expansion."], "on_the_method": {"known_error": "We have no test on crystals of molecules or on bands as narrow as its electrons' and holes', whose masses depend strongly on the functional, and whose real carriers often hop as small polarons."}}, "run_times": {"this_property": ["r²SCAN+rVV10 single point with band energies, 5 runs (64 atoms, 18 k-points): from 16 s (bands at 50 k-points) to 73 s (bands at 212 k-points) on 16 vCPUs, summing to 3.9 min.", "BoltzTraP2, band interpolation and Boltzmann transport (64 atoms, 2 bands, 519 irreducible k-points): 5 s on 4 vCPUs (AMD EPYC).", "Together these used 63 vCPU-minutes."]}}